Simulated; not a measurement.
{"formula": "KCaNiCl6", "space_group": "C2", "property": "Bader charges", "method": {"name": "r²SCAN+U+rVV10 (U = 2.4 eV on Ni), with Bader's analysis of the density", "program": "our DFT code", "known_error": "In our tests on over 100 crystals, our DFT code's and VASP's mean charges of an element differed by 0.01 e in the median, and by about 0.3 e at most, in perchlorates, where our DFT code's match a calculation with all the electrons."}, "notes": ["Sites are numbered by element in the order of the structure's list, and are given only where an element's atoms differ by 0.05 e or more.", "A Bader charge is not an oxidation state: in a salt it's usually smaller, and in an alloy it also counts how the atoms share the space.", "Our own script averages the atoms' charges, and gives any maximum of the density on a bond between two like atoms of a non-metal or metalloid to those atoms.", "The remaining notes are on the crystal's structure and ground state.", "In our tests on five chlorides and bromides, the gap in r²SCAN with a U was up to 1.5 eV too narrow.", "r²SCAN+U+rVV10 can choose the wrong magnetic order, or give one to a crystal that really has none."], "structure": {"cell": {"a": 6.862, "b": 10.889, "c": 6.626, "beta": 92.76}, "sites": [["K", "2a", 0, 0, 0], ["Ca", "2b", 0, 0.6807, 0.5], ["Ni", "2b", 0, 0.3298, 0.5], ["Cl", "4c", 0.1407, 0.4761, 0.6983], ["Cl", "4c", 0.1558, 0.1865, 0.6937], ["Cl", "4c", 0.225, 0.8234, 0.7359]], "relaxed_in": "r²SCAN+U+rVV10 (U = 2.4 eV on Ni)", "starting_structure": "a calculated one from the Alexandria database"}, "values": {"mean_charges_e": {"K": 0.88, "Ca": 1.59, "Ni": 1.19, "Cl": -0.61}, "charges_of_unlike_sites_e": {"Cl1": -0.56, "Cl2": -0.56, "Cl3": -0.71}, "mean_basin_volumes_Å3": {"K": 21.8, "Ca": 13.1, "Ni": 9.3, "Cl": 32.4}}, "ground_state": {"method": "r²SCAN+U+rVV10", "program": "our DFT code", "energy_above_hull_meV_per_atom": 136, "magnetic_order": "antiferromagnetic"}, "notes_on_the_results": {"notes": ["The basins leave out 3% of the cell, where the density is under 0.001 electrons per bohr³."]}, "run_times": {"this_property": ["Our DFT code, r²SCAN+U+rVV10 single point with Bader charges (18 atoms, 96 k-points, spin-polarised): 2.5 min on 16 vCPUs (Intel Xeon)."]}}